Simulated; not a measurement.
{"formula": "RhPt3", "space_group": "Pm-3m", "property": "Bader charges", "method": {"name": "r²SCAN, with Bader's analysis of the density", "program": "our DFT code", "known_error": "In our tests on over 100 crystals, our DFT code's and VASP's mean charges of an element differed by 0.01 e in the median, and by about 0.3 e at most, in perchlorates, where our DFT code's match a calculation with all the electrons."}, "notes": ["A Bader charge is not an oxidation state: in a salt it's usually smaller, and in an alloy it also counts how the atoms share the space.", "Our own script averages the atoms' charges, and gives any maximum of the density on a bond between two like atoms of a non-metal or metalloid to those atoms.", "Electrons between the atoms, as in an electride, count as an atom's unless the density has a maximum there.", "The values leave out spin–orbit coupling.", "The remaining notes are on the crystal's structure and ground state.", "The magnetic orders were compared without spin–orbit coupling, which is strong on Rh, and can change which is lowest."], "caution": "The crystal's structure or ground state is in some doubt; see the notes after the results.", "structure": {"cell": {"a": 3.913}, "sites": [["Rh", "1a", 0, 0, 0], ["Pt", "3c", 0, 0.5, 0.5]], "relaxed_in": "r²SCAN", "starting_structure": "a calculated one from the Materials Project"}, "values": {"mean_charges_e": {"Rh": 0.28, "Pt": -0.09}, "mean_basin_volumes_Å3": {"Rh": 13.4, "Pt": 15.5}}, "ground_state": {"method": "r²SCAN", "program": "our DFT code", "energy_above_hull_meV_per_atom": 10, "magnetic_order": "ferromagnetic"}, "notes_on_the_results": {"notes": ["The remaining notes are on the crystal's structure and ground state.", "The crystal lies 10 meV per atom above another structure of this formula, one from the Materials Project in space group I4/mmm.", "DFT often gives a metal weak moments that the real one lacks, so this one's may not be real.", "Spin–orbit coupling takes the ground state's largest spin moment from 0.74 to 0.34 μB."]}, "run_times": {"this_property": ["Our DFT code, r²SCAN single point with Bader charges (4 atoms, 3,456 k-points, spin-polarised): 34 s on 4 vCPUs (AMD EPYC)."]}}